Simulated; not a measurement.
{"formula": "VAl3", "space_group": "I4/mmm", "property": "relaxed structure and ground state", "method": {"name": "HSEsol", "program": "dft", "in_general": "The crystal is relaxed with density functional theory in a plane-wave PAW code, using HSEsol, a hybrid of PBEsol with a quarter of exact exchange at short range, with spin. DFT starts from a learned potential's guess (PET-MAD or PET-OMat) where that lies near the starting structure, and from the starting structure too where the guess goes far. A few collinear magnetic orders are tried wherever a moment survives, and the relaxation keeps the starting symmetry unless such an order lowers it. All this is at 0 K, for perfectly ordered crystals, without zero-point energy, spin–orbit coupling, a Hubbard U or long-range dispersion forces. Here r²SCAN relaxes each crystal first and searches its magnetic orders. HSEsol then relaxes it again on a coarser k-mesh, and its energy is corrected to the usual mesh by the change that r²SCAN shows between the two. In HSE06, where we tested it, that leaves an error of about 2 meV per atom in an insulator, and up to 20 in a metal. Where both functionals give a crystal no moments and a gap of over 0.15 eV, and r²SCAN shows that the coarser mesh displaces its structure, that is corrected in the same way.", "caveats": ["HSEsol keeps HSE06's screening length, which HSE06's authors chose partly by its agreement with 13 solids' measured band gaps."]}, "notes": ["HSEsol began from r²SCAN's result, and ran on a coarser k-mesh. Its energy is corrected to the usual mesh by the change that r²SCAN shows between the two, which in a metal leaves it uncertain by 5 to 20 meV per atom."], "values": {"volume_Å3_per_atom": 14.13, "density_g_per_cm3": 3.87, "formation_energy_eV_per_atom": -0.364, "band_gap_eV": 0.0, "magnetic_order": "none"}, "structure": {"cell": {"a": 3.713, "c": 8.202}, "sites": [["V", "2a", 0, 0, 0], ["Al", "2b", 0, 0, 0.5], ["Al", "4d", 0, 0.5, 0.25]], "relaxed_in": "HSEsol", "starting_structure": "a calculated one from the Materials Project", "before_relaxation": {"space_group": "I4/mmm", "cell": {"a": 3.741, "c": 8.238}, "sites": [["V", "2a", 0, 0, 0], ["Al", "2b", 0, 0, 0.5], ["Al", "4d", 0, 0.5, 0.25]]}}, "notes_on_the_results": {"notes": ["Relaxed VAl₃: space group I4/mmm, 4 atoms in the primitive cell, 14.13 Å³ per atom, 3.87 g/cm³", "Neighbours: V has 12 Al (4 at 2.63 and 8 at 2.77 Å) [cuboctahedron]. Al1 has 4 V at 2.63 Å and 8 Al at 2.77 Å [cuboctahedron]. Al2 has 8 Al (4 at 2.63 and 4 at 2.77 Å) and 4 V at 2.77 Å [cuboctahedron]. The shortest V–V distance is 3.71 Å.", "Formation energy: −0.364 eV per atom, from bcc V (space group Im-3m, ferromagnetic in the lowest state that our search found in HSEsol, unlike the real metal) and fcc Al (space group Fm-3m).", "Magnetism: no moments. No lower state with moments came from a search in r²SCAN, or from a start with high spins in HSEsol.", "r²SCAN had relaxed the crystal to 14.44 Å³ per atom.", "Band gap (HSEsol): none, so it is a metal."]}, "run_times": {"this_calculation": ["r²SCAN single point, 10 runs: from 3 s (4 atoms, 600 k-points, light settings) to 9 s (8 atoms, 300 k-points, spin-polarised, light settings) on 4 vCPUs, summing to 54 s.", "r²SCAN relaxation (4 atoms, 600 k-points, 5 steps): 4 s on 4 vCPUs (Intel Xeon 6975P-C).", "r²SCAN relaxation (4 atoms, 3,888 k-points, 5 steps): 7 s on 16 vCPUs (Intel Xeon 6975P-C).", "HSEsol single point, 3 runs (4 atoms, 432 k-points): from 16 s to 1.9 min (spin-polarised) on 16 vCPUs (AMD EPYC), summing to 3.0 min.", "HSEsol relaxation (4 atoms, 432 k-points, 5 steps): 67 s on 16 vCPUs (AMD EPYC).", "Together these used 72 vCPU-minutes."]}}